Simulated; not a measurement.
{"formula": "MoSe2", "space_group": "R3m", "property": "Seebeck coefficient against doping and temperature", "of": {"carriers": "electrons"}, "method": {"name": "Boltzmann equation at a constant relaxation time, on r²SCAN's bands with spin–orbit coupling and without rVV10", "program": "The DFT code and BoltzTraP2 26.3.1", "known_error": "In our tests on 18 doped crystals with gaps under 1 eV in r²SCAN, it missed 76 measured coefficients by 24 μV/K in the median, and nine in ten by under 100."}, "notes": ["BoltzTraP2 interpolated the bands from 337 k-points that symmetry leaves distinct, and misses further points near the edges by about 1 meV.", "Each mass is that of one parabolic band with as many electrons and the same conductivity or Seebeck coefficient. Those are of the electrons alone, and count the undoped crystal's own among them.", "The values without an axis are for grains of all orientations side by side.", "While one sign of carrier conducts, the coefficient depends on how the relaxation time changes with energy, and not on its length. The second set of values has scattering in proportion to the density of states, which in doped crystals missed measurements by more, nearly always falling short, and sometimes had the wrong sign.", "Doping only moves the Fermi level in the static crystal's bands, which is crude at 10²¹ per cm³. Phonon drag and polarons are left out, and whether the crystal can be so doped or so heated isn't calculated."], "caution": "Some of these results are doubtful; see the notes after them.", "structure": {"cell": {"a": 3.308, "c": 19.604}, "sites": [["Mo", "3a", 0, 0, 0], ["Se", "3a", 0, 0, 0.2489], ["Se", "3a", 0, 0, 0.4178]], "relaxed_in": "r²SCAN+rVV10", "starting_structure": "a calculated one from the Open Quantum Materials Database"}, "values": {"net_doping_per_cm3": [1e+18, 1e+19, 1e+20, 1e+21], "seebeck_coefficient_microvolt_per_K": {"300 K": [-594, -397, -217, -91], "600 K": [-716, -518, -324, -152], "900 K": [-578, -573, -380, -192]}, "seebeck_coefficient_with_scattering_by_density_of_states_microvolt_per_K": {"300 K": [-495, -301, -130, -38], "600 K": [-617, -420, -230, -82], "900 K": [-108, -478, -295, -123]}, "seebeck_coefficient_by_axis_microvolt_per_K": {"a": {"300 K": [-598, -402, -222, -95], "600 K": [-720, -523, -328, -152], "900 K": [-557, -573, -379, -190]}, "c": {"300 K": [-587, -390, -208, -82], "600 K": [-708, -510, -316, -152], "900 K": [-619, -574, -380, -198]}}, "conductivity_over_relaxation_time_1e18_per_ohm_m_s": {"300 K": [0.042, 0.42, 4.1, 35], "600 K": [0.036, 0.36, 3.5, 32], "900 K": [0.04, 0.3, 3.0, 28]}, "conductivity_over_relaxation_time_by_axis_1e18_per_ohm_m_s": {"a": {"300 K": [0.039, 0.39, 3.8, 36], "600 K": [0.035, 0.35, 3.5, 32], "900 K": [0.04, 0.3, 3.0, 27]}, "c": {"300 K": [0.047, 0.47, 4.6, 34], "600 K": [0.038, 0.37, 3.7, 31], "900 K": [0.04, 0.31, 3.1, 28]}}, "undoped_seebeck_coefficient_microvolt_per_K": {"600 K": -162, "900 K": -84}, "undoped_seebeck_coefficient_with_scattering_by_density_of_states_microvolt_per_K": {"600 K": 508, "900 K": 406}, "undoped_seebeck_coefficient_by_axis_microvolt_per_K": {"a": {"600 K": -102, "900 K": -36}, "c": {"600 K": -294, "900 K": -194}}, "undoped_conductivity_over_relaxation_time_1e18_per_ohm_m_s": {"600 K": 0.00053, "900 K": 0.026}, "undoped_conductivity_over_relaxation_time_by_axis_1e18_per_ohm_m_s": {"a": {"600 K": 0.00055, "900 K": 0.027}, "c": {"600 K": 0.0005, "900 K": 0.023}}, "undoped_carriers_of_each_sign_per_cm3": {"600 K": 8100000000000000.0, "900 K": 4.3e+17}, "fermi_level_above_the_conduction_band_bottom_eV": {"300 K": [-0.1, -0.04, 0.03, 0.14], "600 K": [-0.28, -0.16, -0.04, 0.11], "900 K": [-0.48, -0.31, -0.13, 0.07]}, "conductivity_mass_in_electron_masses": {"300 K": [0.68, 0.68, 0.69, 0.8], "600 K": [0.79, 0.79, 0.8, 0.89], "900 K": [0.93, 0.93, 0.94, 1.0]}, "seebeck_mass_in_electron_masses": {"300 K": [2.2, 2.2, 2.4, 3.2], "600 K": [2.8, 2.8, 2.9, 3.1], "900 K": [2.9, 2.9, 3.0, 3.0]}, "highest_power_factor_over_relaxation_time_1e10_W_per_m_K2_s": {"300 K": 30, "600 K": 73, "900 K": 100}, "doping_at_that_power_factor_per_cm3": {"300 K": 8e+20, "600 K": 1e+21, "900 K": 1e+21}, "seebeck_coefficient_at_that_power_factor_microvolt_per_K": {"300 K": -102, "600 K": -152, "900 K": -192}, "gap_of_these_bands_eV": 1.0}, "ground_state": {"method": "r²SCAN+rVV10", "program": "dft", "energy_above_hull_meV_per_atom": 0, "magnetic_order": "none"}, "notes_on_the_results": {"notes": ["The undoped crystal's own electrons and holes change the coefficient by 10 μV/K or more up to 10¹⁸ per cm³ at 900 K, and the second set's often at heavier doping and lower temperature too. Those values hang on the gap, and on giving electrons and holes the same relaxation time. r²SCAN usually makes a gap too narrow. HSE06 gives these bands a gap of 1.37 eV.", "The bands have a gap of 1.00 eV, against a gap of 1.02 eV without spin–orbit coupling.", "Within 0.3 eV of their bottom, the conduction bands have minima at a point near k = (0.19, 0.19, 0) (6 valleys, with one spin), at a point near k = (0.19, 0.18, 0.01) (6 valleys, with one spin, 0.03 eV higher), at a point near k = (0.33, 0.33, 0.42) (2 valleys, with one spin, 0.10 eV higher) and at a point near k = (0.33, 0.33, 0.37) (2 valleys, with one spin, 0.13 eV higher). Here k is in the reciprocal axes of the conventional cell. Valleys with a barrier of under 15 meV between them count as one. Where the coupling parts the spins, a valley that is named for a point may lie beside it.", "The undoped values hang on the gap, and the coefficient above all on the assumption that electrons and holes have the same relaxation time. At 600 and 900 K the two sets disagree even in its sign, so the bands alone don't settle it. At 600 K they hold only for a perfect crystal, since a real one's defects can outnumber so few carriers. At 300 K the gap is too wide for the sums to give them.", "The highest power factor is sought among the dopings of 10¹⁷ to 10²¹ per cm³ that give the coefficient the carriers' own sign, and leave the Fermi level within 0.5 eV of the gap. At 600 and 900 K it is still rising at one of those limits.", "The remaining notes are on the crystal's structure and ground state.", "At its size, the gap in r²SCAN+rVV10 is typically 20 to 40% too narrow, by our tests, and can be under half the real one."]}, "run_times": {"this_property": ["r²SCAN single point, 2 runs (3 atoms): 2 s (196 k-points) and 7 s (722 k-points) on 4 vCPUs (AMD EPYC).", "r²SCAN single point with band energies, 3 runs (3 atoms, 196 k-points): from 3 s (bands at 19 k-points) to 6 s (bands at 112 k-points) on 4 vCPUs (AMD EPYC), summing to 13 s.", "r²SCAN+SOC single point with band energies, 2 runs (3 atoms, 196 k-points): 27 s (bands at 80 k-points) and 27 s (bands at 92 k-points) on 4 vCPUs (Intel Xeon).", "r²SCAN+SOC single point with band energies (3 atoms, 196 k-points, bands at 201 k-points): 14 s on 16 vCPUs (Intel Xeon).", "BoltzTraP2, band interpolation and Boltzmann transport (3 atoms, 10 bands, 337 irreducible k-points): 11 s on 4 vCPUs (AMD EPYC).", "BoltzTraP2, band interpolation and search for valleys (3 atoms, 10 bands, 337 irreducible k-points): 6 s on 4 vCPUs (AMD EPYC).", "Together these used 9.9 vCPU-minutes."]}}